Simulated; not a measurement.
{"formula": "Fr5HI4", "space_group": "I4", "property": "electric field gradients and quadrupole couplings", "method": {"name": "r²SCAN+rVV10", "program": "dft", "known_error": "In our tests on 74 crystals, 83 quadrupole couplings of various elements lay typically 10% from the measured ones, and within 25% four times in five, though small ones can be far off."}, "notes": ["The gradients are for atoms at rest. Vzz is the tensor's principal value of largest size. A coupling is the size of eQVzz/h, for the isotope's tabulated quadrupole moment Q (Stone, IAEA, INDC(NDS)-0833, 2021). A site's number counts its element's sites in the structure's order.", "Spin–orbit coupling is left out, which can move the gradients at and beside I. In our tests it moved some heavy elements' by next to nothing, and Bi's in Bi₂Se₃ by over half.", "We haven't compared a gradient at Fr1 and Fr2 with measurement, so the known error doesn't cover it.", "Our tests had no ²H.", "The remaining notes are on the crystal's structure and ground state.", "Nearly all the compounds of Fr from which the hull is built are copies of like elements' compounds, so a missing competing phase is likelier than usual.", "The gap in r²SCAN+rVV10 is typically 20 to 30% too narrow, by our tests."], "values": {"sites": {"Fr1": {"Vzz_1e21_V_per_m2": 10.3, "asymmetry": 0.0}, "Fr2": {"Vzz_1e21_V_per_m2": 2.01, "asymmetry": 0.63}, "H": {"Vzz_1e21_V_per_m2": -0.011, "asymmetry": 0.0, "isotope": "2H", "quadrupole_coupling_size_MHz": 0.0008, "highest_NQR_line_MHz": 0.0006}, "I": {"Vzz_1e21_V_per_m2": -1.95, "asymmetry": 0.78, "Vzz_axis": "at right angles to c", "isotope": "127I", "quadrupole_coupling_size_MHz": 32.5, "highest_NQR_line_MHz": 8.91}}}, "structure": {"cell": {"a": 11.904, "c": 7.716}, "sites": [["Fr", "2a", 0, 0, 0], ["Fr", "8c", 0.0929, 0.2668, 0.4486], ["H", "2a", 0, 0, 0.4136], ["I", "8c", 0.0856, 0.3058, 0.947]], "relaxed_in": "r²SCAN+rVV10", "starting_structure": "a guess, made by putting other elements into another crystal's structure, with its cell estimated from like compounds, by learned potentials and a fit to DFT's volumes"}, "ground_state": {"method": "r²SCAN+rVV10", "program": "dft", "energy_above_hull_meV_per_atom": 72, "magnetic_order": "none"}, "notes_on_the_results": {"notes": ["By Löwdin's projections, I's p orbital along the axis of Vzz holds 1.92 electrons, and the two across it 1.91 each on average. These counts move charge from anions to cations, so they compare only between sites with like neighbours, and to about 0.03 electron. In our tests an imbalance of under 0.2 electron followed the gradient poorly."]}, "run_times": {"this_property": ["r²SCAN+rVV10 single point with electric field gradients (10 atoms, 96 k-points): 2.6 min on 4 vCPUs (Intel Xeon).", "r²SCAN+rVV10 single point (10 atoms, 96 k-points): 3.8 min on 4 vCPUs (Intel Xeon).", "Together these used 26 vCPU-minutes."]}}